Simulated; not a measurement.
{"formula": "CaCuZnSi2", "space_group": "I-4m2", "property": "Bader charges", "method": {"name": "r²SCAN, with Bader's analysis of the density", "program": "our DFT code", "known_error": "In our tests on over 100 crystals, our DFT code's and VASP's mean charges of an element differed by 0.01 e in the median, and by about 0.3 e at most, in perchlorates, where our DFT code's match a calculation with all the electrons."}, "notes": ["A Bader charge is not an oxidation state: in a salt it's usually smaller, and in an alloy it also counts how the atoms share the space.", "Our own script averages the atoms' charges, and gives any maximum of the density on a bond between two like atoms of a non-metal or metalloid to those atoms.", "Electrons between the atoms, as in an electride, count as an atom's unless the density has a maximum there."], "structure": {"cell": {"a": 4.061, "c": 10.181}, "sites": [["Ca", "2a", 0, 0, 0], ["Cu", "2c", 0, 0.5, 0.25], ["Zn", "2d", 0, 0.5, 0.75], ["Si", "4e", 0, 0, 0.3847]], "relaxed_in": "r²SCAN", "starting_structure": "a calculated one from the Open Quantum Materials Database"}, "values": {"mean_charges_e": {"Ca": 1.39, "Cu": -0.23, "Zn": 0.07, "Si": -0.61}, "mean_basin_volumes_Å3": {"Ca": 13.2, "Cu": 15.3, "Zn": 14.9, "Si": 20.3}}, "ground_state": {"method": "r²SCAN", "program": "our DFT code", "energy_above_hull_meV_per_atom": 0, "magnetic_order": "none"}, "run_times": {"this_property": ["Our DFT code, r²SCAN single point with Bader charges (5 atoms, 1,125 k-points): 14 s on 4 vCPUs (AMD EPYC)."]}}